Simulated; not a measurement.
{"formula": "V2O5", "space_group": "C2/m", "property": "a calculation that gave no result", "of": {"calculation": "a search for hops in a learned potential", "settings": {"ion": "O", "by": "interstitial"}}, "method": {"name": "a search for hops in a learned potential, for the crystal as relaxed in r²SCAN+rVV10", "program": "UPET 0.3.1, and the DFT code"}, "notes": ["The remaining notes are on the crystal's structure and ground state.", "The gap in r²SCAN+rVV10 is typically 20 to 30% too narrow, by our tests."], "caution": "The crystal's structure or ground state is in some doubt; see the notes after the results.", "structure": {"cell": {"a": 11.509, "b": 3.539, "c": 4.241, "beta": 90.38}, "sites": [["V", "4i", 0.1483, 0, 0.1091], ["O", "2a", 0, 0, 0], ["O", "4i", 0.1467, 0, 0.4811], ["O", "4i", 0.3186, 0, 0.9988]], "relaxed_in": "r²SCAN+rVV10", "starting_structure": "a calculated one from the Materials Project"}, "ground_state": {"method": "r²SCAN+rVV10", "program": "dft", "energy_above_hull_meV_per_atom": 15, "magnetic_order": "none"}, "notes_on_the_results": {"notes": ["No barrier is given for interstitial O, since the search in the learned potential failed to reach the saddle of a hop that may decide the barrier, and a second search, in PET-OMat, gave no sound path either. So DFT had no sound path to calculate. The search ran in the learned potential PET-MAD, in a supercell of 63 atoms that repeats every 8.9 Å, with the crystal's lattice held. The interstitial and its saddles were then relaxed again in a cell of 315 atoms (16.2 Å), whose energies are given. The potential has no notion of charge. The interstitial can rest in several forms. Form A is a pair of O atoms 1.44 Å apart that share one O1 site. Form B, which is 0.21 eV higher, is a pair of O atoms 1.43 Å apart that share one O2 site. Form C, which is 0.36 eV higher, is at (0.07, 0.00, 0.41), with 1 V at 1.76 Å and 1 O at 1.42 Å. Form D, which is 0.42 eV higher, is at (0.01, 0.00, 0.16), with 1 V at 1.79 Å and 1 O at 1.40 Å. Energies are counted from the interstitial's lowest form. The interstitial's lowest hops are one from form A to form A, in which 2 atoms move together, by 0.80 and 0.80 Å, with its saddle at 0.04 eV; one from form B to form C, in which the interstitial only turns in place, 2 atoms moving by 0.96 and 0.78 Å, at 0.43 eV; one from form A to form D, in which 2 atoms move together, by 1.30 and 0.82 Å, at 0.71 eV; one from form A to form B, in which 3 atoms move, but not in step, by 2.33, 2.30 and 0.82 Å, at 1.09 eV; one from form A to form B, in which 2 atoms move together, by 3.42 and 0.82 Å, at 1.37 eV. Of 40 candidate hops, 10 were followed to a saddle, and 1 of those proved to be several hops in a row. As the potential relaxes them, without DFT, the hops that it followed to a saddle cross the crystal along b at 1.09 eV, which is at best an upper limit. That figure doesn't count as a value. Halfway along, and roughly relaxed by the potential in the smaller cell, 2 hops whose saddles weren't reached lie at 0.61 eV and 0.64 eV. The search broke down there, so that is no result. Their bands had their highest images at 1.65 eV and 11.82 eV when given up, which is no result either. The search was then repeated with PET-OMat as the potential. As the potential relaxes them, without DFT, the hops that it followed to a saddle cross the crystal along b at 1.27 eV, which is at best an upper limit. That figure doesn't count as a value. Halfway along, and roughly relaxed by the potential in the smaller cell, 3 hops whose saddles weren't reached lie at 0.07 eV, 0.27 eV and 0.42 eV. The search broke down there, so that is no result. One of their bands had its highest image at 1.54 eV when given up, which is no result either. Every barrier, place, length and energy here, but the perfect crystal's, comes from structures that the learned potential relaxed and DFT didn't. Fixed settings of the search for hops, unless a run says otherwise: BFGS relaxes the defect's forms to 0.015 eV/Å or for 150 steps, whichever comes first. Each hop is first relaxed halfway along, in up to 5 of the roomiest ways past the atoms in between. Only hops that may bear on a barrier, and a few more, get a band, by one of those ways. Another way gets one only if its middle lies below that band's top, so a lower way can be missed. A band starts with 5 to 9 images between its ends, and has springs of 1 eV/Å² and the improved tangent. FIRE moves it to 0.3 eV/Å or for 25 steps, and then, with its top image climbing and looser limits for the others, to 0.04 eV/Å or for 80 steps. A band that passes a resting place is split there. A top image that hasn't settled is then moved on its own, by BFGS. A hop is given up if its ends relax to other places, if over 0.12 eV/Å is left on its top image, or if an atom jumps over 2.2 Å between images. In a larger cell BFGS relaxes each form and saddle to 0.01 eV/Å or for 110 steps, with a saddle kept from moving along its band. Any band still running 120 minutes into the search is stopped, and so is any relaxation at 180 minutes. Within one search, any second potential only recalculates the energies, with no atom moved, and its figures aren't given here.", "The remaining notes are on the crystal's structure and ground state.", "The crystal's relaxation began in space group P-1 with 14 atoms in the primitive cell, and ended within 0.03 Å of the higher symmetry of space group C2/m.", "The crystal lies 15 meV per atom above another structure of this formula, one from our own calculations in space group P4/n."]}, "run_times": {"this_calculation": ["The learned potential PET-MAD, relaxations and nudged elastic bands for an interstitial's hops, then single points of the smaller cell in PET-OMat (64 atoms, at least 10 paths, minima and saddles relaxed again with 316 atoms): 1.7 h on 16 vCPUs (AMD EPYC).", "The learned potential PET-OMat, relaxations and nudged elastic bands for an interstitial's hops, then single points of the smaller cell in PET-MAD (64 atoms, at least 10 paths, minima and saddles relaxed again with 316 atoms): 64 min on 16 vCPUs (AMD EPYC).", "Together these used 44 vCPU-hours."]}}